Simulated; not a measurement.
{"series": "The ions of RuI2(CO)ₙ, in the gas", "what_changes": "the number of CO ligands, n", "about": "These values are gathered from the members' own records, and the series may have further members that aren't given here. A pair of members is compared in the methods that have both. The methods disagree on it if two put it in opposite orders, each by more than any stated margin, and it's otherwise too close to tell if one is within that margin. Signs are counted likewise. A percentage is null where the mean size is within the margin. Agreement between methods doesn't show that they're right.", "quantities": [{"quantity": "the vertical ionisation energy, in eV", "methods_and_checks": ["Single points in PySCF, in a triple-zeta basis with diffuse functions (quadruple zeta for CCSD(T)), on ωB97X-D3(BJ) structures, with a shared spin–orbit shift and, unless the value is vertical, zero-point energy. A member may never have been made. The check that follows covers only the members that are marked as within it. On 24 measured vertical ionisation energies of transition metals' compounds (d⁰ and d¹⁰ halides and oxides, metallocenes and two carbonyls), ωB97M-V is off by a mean of 0.22 eV (2.3%), which passes the limit of 5% that was set beforehand, as do its trends."], "members": [{"member": "RuI2", "note": "ωB97M-V is 0.38 eV from CCSD(T) for this value, so the main value is unsure.", "ωB97M-V": 9.29, "PBE0-D3(BJ)": 8.84, "r²SCAN-D4": 8.64, "B2GP-PLYP-D3(BJ)": 8.76, "CCSD(T)": 8.91}, {"member": "RuI2(CO)", "ωB97M-V": 8.83, "PBE0-D3(BJ)": 8.51, "r²SCAN-D4": 8.32, "B2GP-PLYP-D3(BJ)": 8.45, "CCSD(T)": 8.56}, {"member": "RuI2(CO)2", "ωB97M-V": 8.65, "PBE0-D3(BJ)": 8.42, "r²SCAN-D4": 8.31, "B2GP-PLYP-D3(BJ)": 8.36, "CCSD(T)": 8.48}, {"member": "RuI2(CO)3", "note": "The spin–orbit shift, which is only rough for a transition metal's ions, is 0.30 eV for this value.", "ωB97M-V": 8.52, "PBE0-D3(BJ)": 8.3, "r²SCAN-D4": 8.2, "B2GP-PLYP-D3(BJ)": 8.23}, {"member": "RuI2(CO)4", "ωB97M-V": 8.46, "PBE0-D3(BJ)": 8.29, "r²SCAN-D4": 8.24, "B2GP-PLYP-D3(BJ)": 8.46}], "agreement": {"margin": 0.05, "all methods": {"on_each_member's_sign": {"agree": 5, "disagree": 0}, "on_each_pair's_order": {"agree": 6, "disagree": 2, "too_close_to_tell": 2}}, "PBE0-D3(BJ) against ωB97M-V": {"on_each_member's_sign": {"agree": 5, "disagree": 0}, "on_each_pair's_order": {"agree": 9, "disagree": 0, "too_close_to_tell": 1}, "mean_difference": -0.278, "mean_absolute_difference_as_percent_of_the_mean_size": 3.2, "mean_absolute_difference_in_changes_between_members_as_percent_of_their_mean_size": 33.5}, "r²SCAN-D4 against ωB97M-V": {"on_each_member's_sign": {"agree": 5, "disagree": 0}, "on_each_pair's_order": {"agree": 8, "disagree": 0, "too_close_to_tell": 2}, "mean_difference": -0.408, "mean_absolute_difference_as_percent_of_the_mean_size": 4.7, "mean_absolute_difference_in_changes_between_members_as_percent_of_their_mean_size": 53.3}, "B2GP-PLYP-D3(BJ) against ωB97M-V": {"on_each_member's_sign": {"agree": 5, "disagree": 0}, "on_each_pair's_order": {"agree": 7, "disagree": 2, "too_close_to_tell": 1}, "mean_difference": -0.298, "mean_absolute_difference_as_percent_of_the_mean_size": 3.4, "mean_absolute_difference_in_changes_between_members_as_percent_of_their_mean_size": 58.4}, "CCSD(T) against ωB97M-V": {"on_each_member's_sign": {"agree": 3, "disagree": 0}, "on_each_pair's_order": {"agree": 3, "disagree": 0}, "mean_difference": -0.273, "mean_absolute_difference_as_percent_of_the_mean_size": 3.1, "mean_absolute_difference_in_changes_between_members_as_percent_of_their_mean_size": 32.8}}}, {"quantity": "the adiabatic ionisation energy, in eV", "methods_and_checks": ["Single points in PySCF, in a triple-zeta basis with diffuse functions (quadruple zeta for CCSD(T)), on ωB97X-D3(BJ) structures, with a shared spin–orbit shift and, unless the value is vertical, zero-point energy. A member may never have been made. Each ion has the lowest form that any start reached. Other isomers weren't searched for, and may lie lower. The check that follows covers only the members that are marked as within it. On 23 measured adiabatic ionisation energies of transition metals' compounds (small oxides, carbonyls, Cp compounds and three monofluorides), ωB97M-V is off by a mean of 0.22 eV (2.9%), which passes the limit of 5% that was set beforehand, as do its trends."], "members": [{"member": "RuI2", "note": "The methods disagree on the spin of RuI2⁺: the quartet is lower in ωB97M-V, by up to 0.16 eV. The relaxed RuI2⁺ is taken as the sextet in every method.", "ωB97M-V": 9.08, "PBE0-D3(BJ)": 8.73, "r²SCAN-D4": 8.5, "B2GP-PLYP-D3(BJ)": 8.59, "CCSD(T)": 8.74}, {"member": "RuI2(CO)", "note": "The methods disagree on the spin of RuI2(CO)⁺: the quartet is lower in PBE0-D3(BJ) and r²SCAN-D4, by up to 0.07 eV. The relaxed RuI2(CO)⁺ is taken as the doublet in every method.", "ωB97M-V": 8.71, "PBE0-D3(BJ)": 8.6, "r²SCAN-D4": 8.48, "B2GP-PLYP-D3(BJ)": 8.23, "CCSD(T)": 8.47}, {"member": "RuI2(CO)2", "ωB97M-V": 8.56, "PBE0-D3(BJ)": 8.42, "r²SCAN-D4": 8.37, "B2GP-PLYP-D3(BJ)": 8.36, "CCSD(T)": 8.47}, {"member": "RuI2(CO)3", "note": "RuI2(CO)3⁺ has 1 new I–I contact at a bonding distance (3.06 Å). So this value isn't comparable with an intact ion's.", "ωB97M-V": 8.25, "PBE0-D3(BJ)": 8.14, "r²SCAN-D4": 8.16, "B2GP-PLYP-D3(BJ)": 8.21}, {"member": "RuI2(CO)4", "note": "RuI2(CO)4⁺ has 1 new I–I contact at a bonding distance (3.06 Å). So this value isn't comparable with an intact ion's.", "ωB97M-V": 8.03, "PBE0-D3(BJ)": 7.98, "r²SCAN-D4": 8.04, "B2GP-PLYP-D3(BJ)": 8.07}], "agreement": {"margin": 0.05, "all methods": {"on_each_member's_sign": {"agree": 5, "disagree": 0}, "on_each_pair's_order": {"agree": 7, "disagree": 1, "too_close_to_tell": 2}}, "PBE0-D3(BJ) against ωB97M-V": {"on_each_member's_sign": {"agree": 5, "disagree": 0}, "on_each_pair's_order": {"agree": 10, "disagree": 0}, "mean_difference": -0.152, "mean_absolute_difference_as_percent_of_the_mean_size": 1.8, "mean_absolute_difference_in_changes_between_members_as_percent_of_their_mean_size": 24.6}, "r²SCAN-D4 against ωB97M-V": {"on_each_member's_sign": {"agree": 5, "disagree": 0}, "on_each_pair's_order": {"agree": 9, "disagree": 0, "too_close_to_tell": 1}, "mean_difference": -0.216, "mean_absolute_difference_as_percent_of_the_mean_size": 2.6, "mean_absolute_difference_in_changes_between_members_as_percent_of_their_mean_size": 51.6}, "B2GP-PLYP-D3(BJ) against ωB97M-V": {"on_each_member's_sign": {"agree": 5, "disagree": 0}, "on_each_pair's_order": {"agree": 8, "disagree": 1, "too_close_to_tell": 1}, "mean_difference": -0.234, "mean_absolute_difference_as_percent_of_the_mean_size": 2.9, "mean_absolute_difference_in_changes_between_members_as_percent_of_their_mean_size": 58.6}, "CCSD(T) against ωB97M-V": {"on_each_member's_sign": {"agree": 3, "disagree": 0}, "on_each_pair's_order": {"agree": 2, "disagree": 0, "too_close_to_tell": 1}, "mean_difference": -0.223, "mean_absolute_difference_as_percent_of_the_mean_size": 2.5, "mean_absolute_difference_in_changes_between_members_as_percent_of_their_mean_size": 48.1}}}, {"quantity": "the adiabatic electron affinity, in eV", "methods_and_checks": ["Single points in PySCF, in a triple-zeta basis with diffuse functions (quadruple zeta for CCSD(T)), on ωB97X-D3(BJ) structures, with a shared spin–orbit shift and, unless the value is vertical, zero-point energy. A member may never have been made. Each ion has the lowest form that any start reached. Other isomers weren't searched for, and may lie lower. The check that follows covers only the members that are marked as within it. On 36 measured adiabatic electron affinities of transition metals' compounds (mostly oxides and carbonyls, with only two halides), ωB97M-V is off by a mean of 0.20 eV (9.8%), which passes the limit of 12% that was set beforehand, as do its trends."], "members": [{"member": "RuI2", "ωB97M-V": 3.15, "PBE0-D3(BJ)": 2.8, "r²SCAN-D4": 2.73, "B2GP-PLYP-D3(BJ)": 2.98, "CCSD(T)": 2.98}, {"member": "RuI2(CO)", "ωB97M-V": 3.33, "PBE0-D3(BJ)": 3.16, "r²SCAN-D4": 3.16, "B2GP-PLYP-D3(BJ)": 3.42, "CCSD(T)": 3.39}, {"member": "RuI2(CO)2", "ωB97M-V": 3.24, "PBE0-D3(BJ)": 3.1, "r²SCAN-D4": 3.0, "B2GP-PLYP-D3(BJ)": 3.1, "CCSD(T)": 3.13}, {"member": "RuI2(CO)3", "ωB97M-V": 2.89, "PBE0-D3(BJ)": 2.97, "r²SCAN-D4": 3.07, "B2GP-PLYP-D3(BJ)": 3.02}, {"member": "RuI2(CO)4", "ωB97M-V": 1.77, "PBE0-D3(BJ)": 1.91, "r²SCAN-D4": 2.11, "B2GP-PLYP-D3(BJ)": 1.81}], "agreement": {"margin": 0.05, "all methods": {"on_each_member's_sign": {"agree": 5, "disagree": 0}, "on_each_pair's_order": {"agree": 8, "disagree": 2}}, "PBE0-D3(BJ) against ωB97M-V": {"on_each_member's_sign": {"agree": 5, "disagree": 0}, "on_each_pair's_order": {"agree": 9, "disagree": 1}, "mean_difference": -0.088, "mean_absolute_difference_as_percent_of_the_mean_size": 6.1, "mean_absolute_difference_in_changes_between_members_as_percent_of_their_mean_size": 35.4}, "r²SCAN-D4 against ωB97M-V": {"on_each_member's_sign": {"agree": 5, "disagree": 0}, "on_each_pair's_order": {"agree": 8, "disagree": 2}, "mean_difference": -0.062, "mean_absolute_difference_as_percent_of_the_mean_size": 9.4, "mean_absolute_difference_in_changes_between_members_as_percent_of_their_mean_size": 55.9}, "B2GP-PLYP-D3(BJ) against ωB97M-V": {"on_each_member's_sign": {"agree": 5, "disagree": 0}, "on_each_pair's_order": {"agree": 9, "disagree": 0, "too_close_to_tell": 1}, "mean_difference": -0.01, "mean_absolute_difference_as_percent_of_the_mean_size": 4.0, "mean_absolute_difference_in_changes_between_members_as_percent_of_their_mean_size": 23.9}, "CCSD(T) against ωB97M-V": {"on_each_member's_sign": {"agree": 3, "disagree": 0}, "on_each_pair's_order": {"agree": 3, "disagree": 0}, "mean_difference": -0.0733, "mean_absolute_difference_as_percent_of_the_mean_size": 3.5, "mean_absolute_difference_in_changes_between_members_as_percent_of_their_mean_size": 127.8}}}, {"quantity": "the peak of the total cross section for ionisation by electrons, in Å²", "methods_and_checks": ["The binary-encounter-Bethe (BEB) model, on PySCF's Hartree–Fock orbitals with its threshold moved to DFT's ionisation energy, or on G₀W₀'s levels from ωB97X-D3(BJ). Both have core potentials beyond Ne. On 1 measured peak cross section of a transition metal's compound, BEB on Hartree–Fock's levels is off by 0.30 Å² (2.0%), but that is too few to judge."], "members": [{"member": "RuI2", "BEB on Hartree–Fock's levels": 14.9, "BEB on G₀W₀'s levels": 16.9}, {"member": "RuI2(CO)", "BEB on Hartree–Fock's levels": 16.7, "BEB on G₀W₀'s levels": 19.5}, {"member": "RuI2(CO)2", "BEB on Hartree–Fock's levels": 19.4, "BEB on G₀W₀'s levels": 22.0}, {"member": "RuI2(CO)3", "BEB on Hartree–Fock's levels": 21.4, "BEB on G₀W₀'s levels": 24.9}, {"member": "RuI2(CO)4", "BEB on Hartree–Fock's levels": 24.0, "BEB on G₀W₀'s levels": 27.9}], "agreement": {"BEB on G₀W₀'s levels against BEB on Hartree–Fock's levels": {"on_each_member's_sign": {"agree": 5, "disagree": 0}, "on_each_pair's_order": {"agree": 10, "disagree": 0}, "mean_difference": 2.96, "mean_absolute_difference_as_percent_of_the_mean_size": 15.4, "mean_absolute_difference_in_changes_between_members_as_percent_of_their_mean_size": 20.5}}}, {"quantity": "the mean static electronic polarisability, in Å³", "methods_and_checks": ["ωB97M-V without its VV10 term, in PySCF, with all electrons in x2c-TZVPPall and diffuse functions. The polarisability is the electronic part alone, from the dipole in small static fields. The check that follows covers only the members that are marked as within it. On 16 measured polarisabilities (of hydrides, halides, three metallocenes and OsO4), ωB97M-V is off by a mean of 0.31 Å³ (3.6%), which passes the limit of 6% that was set beforehand, as do its trends."], "members": [{"member": "RuI2", "ωB97M-V": 17.8}, {"member": "RuI2(CO)", "ωB97M-V": 20.1}, {"member": "RuI2(CO)2", "ωB97M-V": 22.0}, {"member": "RuI2(CO)3", "ωB97M-V": 23.7}, {"member": "RuI2(CO)4", "ωB97M-V": 24.4}]}]}